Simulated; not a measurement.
{"formula": "K2Ca2Ge2O7", "space_group": "P-31m", "property": "electric field gradients and quadrupole couplings", "method": {"name": "r²SCAN", "program": "dft", "known_error": "In our tests on 74 crystals, 83 quadrupole couplings of various elements lay typically 10% from the measured ones, and within 25% four times in five, though small ones can be far off."}, "notes": ["The gradients are for atoms at rest. Vzz is the tensor's principal value of largest size. A coupling is the size of eQVzz/h, for the isotope's tabulated quadrupole moment Q (Stone, IAEA, INDC(NDS)-0833, 2021). A site's number counts its element's sites in the structure's order.", "The remaining notes are on the crystal's structure and ground state.", "The gap in r²SCAN is typically 20 to 30% too narrow, by our tests."], "structure": {"cell": {"a": 5.544, "c": 7.075}, "sites": [["K", "2c", "1/3", "2/3", 0], ["Ca", "2d", "1/3", "2/3", 0.5], ["Ge", "2e", 0, 0, 0.2528], ["O", "1a", 0, 0, 0], ["O", "6k", 0.308, 0, 0.3084]], "relaxed_in": "r²SCAN", "starting_structure": "a calculated one, made by putting other elements into a structure from the Materials Project or the Crystallography Open Database and relaxing it with the learned potential PET-OMat"}, "values": {"sites": {"K": {"Vzz_1e21_V_per_m2": -3.36, "asymmetry": 0.0, "Vzz_axis": "along c", "isotope": "39K", "quadrupole_coupling_size_MHz": 4.9, "highest_NQR_line_MHz": 2.45}, "Ca": {"Vzz_1e21_V_per_m2": -0.56, "asymmetry": 0.0, "isotope": "43Ca", "quadrupole_coupling_size_MHz": 0.555, "highest_NQR_line_MHz": 0.119}, "Ge": {"Vzz_1e21_V_per_m2": 10.1, "asymmetry": 0.0, "isotope": "73Ge", "quadrupole_coupling_size_MHz": 47.8, "highest_NQR_line_MHz": 7.96}, "O1": {"Vzz_1e21_V_per_m2": 11.9, "asymmetry": 0.0, "isotope": "17O", "quadrupole_coupling_size_MHz": 7.34, "highest_NQR_line_MHz": 2.2}, "O2": {"Vzz_1e21_V_per_m2": 9.41, "asymmetry": 0.02, "isotope": "17O", "quadrupole_coupling_size_MHz": 5.82, "highest_NQR_line_MHz": 1.75}}}, "ground_state": {"method": "r²SCAN", "program": "dft", "energy_above_hull_meV_per_atom": 2, "magnetic_order": "none"}, "run_times": {"this_property": ["r²SCAN single point with electric field gradients (13 atoms, 294 k-points): 15 s on 4 vCPUs (Intel Xeon)."]}}